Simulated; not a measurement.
{"formula": "RbK2MgCl5", "space_group": "Immm", "property": "effective masses", "method": {"name": "r²SCAN+rVV10 without spin–orbit coupling or phonons, as the bare bands' conductivity masses, averaged over each edge's carriers at 300 K", "program": "The DFT code and BoltzTraP2 26.3.1", "known_error": "In our tests against HSE06 with spin–orbit coupling, r²SCAN's mean masses were 8% off for the electrons of 12 semiconductors and 13% off for the holes of nine, which were mostly too light."}, "notes": ["A carrier's mass is the harmonic mean over directions.", "The distance to the next band is the least at one k-point, among the states within 0.1 eV of the edge.", "Values are capped at 50 mₑ. A heavier mass is only rough, and the interpolation's noise can make it far too light.", "Coordinates of k are in the reciprocal axes of the conventional cell.", "The remaining notes are on the crystal's structure and ground state.", "The gap of a halide in r²SCAN+rVV10 is typically 25 to 35% too narrow, by our tests."], "structure": {"cell": {"a": 4.833, "b": 7.239, "c": 14.57}, "sites": [["Rb", "2a", 0, 0, 0], ["K", "4j", 0.5, 0, 0.2913], ["Mg", "2c", 0.5, 0.5, 0], ["Cl", "2d", 0.5, 0, 0.5], ["Cl", "8l", 0, 0.2428, 0.3758]], "relaxed_in": "r²SCAN+rVV10", "starting_structure": "a calculated one from the Alexandria database"}, "values": {"electron_mass_mₑ": 0.46, "electron_masses_by_direction_mₑ": {"along a": 0.44, "along c": 0.44, "along b": 0.5}, "electron_density_of_states_mass_mₑ": 0.45, "effective_density_of_conduction_states_at_300_K_per_cm3": 7.6e+18, "conduction_bottom_at": "Γ", "distance_to_the_next_conduction_band_eV": 1.51, "hole_mass_mₑ": 2.3, "hole_masses_by_direction_mₑ": {"along b": 0.79, "along c": 34, "along a": "over 50"}, "hole_density_of_states_mass_mₑ": 7.9, "effective_density_of_valence_states_at_300_K_per_cm3": 5.6e+20, "valence_top_at": "zone-boundary point k = (0, 0, 1)", "distance_to_the_next_valence_band_eV": 0.09}, "ground_state": {"method": "r²SCAN+rVV10", "program": "dft", "energy_above_hull_meV_per_atom": 16, "magnetic_order": "none"}, "notes_on_the_results": {"notes": ["Holes, whose edge lies at the zone-boundary point k = (0, 0, 1): 0.79 mₑ along b, 33.8 along c and 140 along a, with a harmonic mean of 2.31. Their density-of-states mass, with all bands and valleys, is 7.94 mₑ. At the edge's own wavevector, the next band lies 0.12 eV lower. Among the states within 0.1 eV of the edge, that vertical distance falls to about 0.09 eV."]}, "run_times": {"this_property": ["r²SCAN+rVV10 single point with band energies, 3 runs (9 atoms, 48 k-points): from 6 s (bands at 1 k-point) to 8 s (bands at 42 k-points) on 4 vCPUs (AMD EPYC), summing to 21 s.", "r²SCAN+rVV10 single point with band energies, 4 runs (9 atoms, 48 k-points): from 8 s to 21 s (both of those: bands at 320 k-points) on 16 vCPUs (Intel Xeon), summing to 55 s.", "BoltzTraP2, band interpolation and Boltzmann transport (9 atoms, 5 bands, 517 irreducible k-points): 15 s on 4 vCPUs (AMD EPYC).", "Together these used 17 vCPU-minutes."]}}